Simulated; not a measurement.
{"formula": "RbTlCdI4", "space_group": "P2_1/m", "property": "relaxed structure and formation energy", "method": {"name": "r²SCAN+rVV10", "program": "our DFT code"}, "notes": ["A learned potential took the relaxation's first steps, and DFT finished it. No distortion of lower symmetry was looked for, except any that an order of spins or orbitals brings, so the crystal may be unstable against one.", "The values with spin–orbit coupling rest on a further run, with no atom moved. All the others leave it out. In our tests on six compounds, our DFT code and VASP differed by 0.01 eV per atom on average in the coupling's effect on the formation energy.", "The hull is built from a list of measured and predicted phases of these elements, in the same method. Most of those were relaxed by a learned potential and then loosely by DFT, which in a few left the potential's cell as it was.", "Without spin–orbit coupling, which lowers free atoms of Tl, Pb, Bi and Po, the cohesive energy is too high.", "A label such as I1 counts that element's sites, in the structure's order.", "The formation energy is relative to bcc Rb, hcp Tl, hcp Cd and solid I₂.", "Our list of phases has no other structure of this formula, so none was compared.", "Without spin–orbit coupling, the gap in r²SCAN+rVV10 of a halide of Tl or Pb is typically about 10% too narrow.", "With spin–orbit coupling a gap in r²SCAN+rVV10 is usually too narrow, so it needn't be nearer the real one than the gap without."], "values": {"formation_energy_eV_per_atom": -0.99, "energy_above_hull_meV_per_atom": 26, "cohesive_energy_eV_per_atom": 2.47, "band_gap_eV": 3.16, "gap_is_direct": false, "least_direct_gap_eV": 3.2, "density_g_per_cm3": 5.1, "volume_Å3_per_atom": 42.28, "magnetic_order": "none", "formation_energy_with_spin_orbit_eV_per_atom": -0.954, "band_gap_with_spin_orbit_eV": 2.8, "least_direct_gap_with_spin_orbit_eV": 2.83, "dimensions_of_bonding": 3, "is_polar": false, "nearest_neighbours_Å": {"Cd–I": 2.76, "Tl–I": 3.5, "Rb–I": 3.61}, "neighbours": {"Rb": "8 I (6 at 3.61 to 3.70 and 2 at 4.28 Å) and 1 Cd at 4.16 Å [1 more I at 4.90 Å]", "Tl": "6 I at 3.50 to 3.58 Å [distorted TlI₆ trigonal prism; 2 more I at 4.28 Å]", "Cd": "4 I (1 at 2.76, 1 at 2.79 and 2 at 2.81 Å) [CdI₄ tetrahedron, angles 97 to 118°]", "I1": "1 Cd at 2.76 Å, 1 Tl at 3.50 Å and 1 Rb at 3.61 Å", "I2": "1 Cd at 2.79 Å, 1 Tl at 3.58 Å and 3 Rb (1 at 3.67 and 2 at 4.28 Å)", "I3": "1 Cd at 2.81 Å, 2 Tl at 3.53 and 3.54 Å and 2 Rb at 3.68 and 3.70 Å"}, "lowest_mixture_of_other_formulas": [{"formula": "RbCdI3", "space_group": "Pnma", "share_of_atoms": 0.476, "formation_energy_eV_per_atom": -1.129, "structure_is_by_analogy": true}, {"formula": "Tl4CdI6", "space_group": "P4/mnc", "share_of_atoms": 0.393, "formation_energy_eV_per_atom": -0.736, "structure_is_from": "the Materials Project"}, {"formula": "Rb4CdI6", "space_group": "R-3c", "share_of_atoms": 0.131, "formation_energy_eV_per_atom": -1.447, "structure_is_by_analogy": true}], "energy_above_that_mixture_meV_per_atom": 26}, "structure": {"cell": {"a": 8.082, "b": 8.09, "c": 9.517, "beta": 107.94}, "sites": [["Rb", "2e", 0.2268, 0.25, 0.0576], ["Tl", "2e", 0.2424, 0.25, 0.5623], ["Cd", "2e", 0.7682, 0.25, 0.205], ["I", "2e", 0.5771, 0.25, 0.4011], ["I", "2e", 0.59, 0.25, 0.903], ["I", "4f", -0.0114, 0.0098, 0.7296]], "relaxed_in": "r²SCAN+rVV10", "before_relaxation": {"source": "a calculated one from the Alexandria database", "space_group": "P2_1/m", "cell": {"a": 8.402, "b": 8.279, "c": 9.814, "beta": 107.84}, "sites": [["Rb", "2e", 0.2269, 0.25, 0.0599], ["Tl", "2e", 0.2404, 0.25, 0.5583], ["Cd", "2e", 0.7599, 0.25, 0.2034], ["I", "2e", 0.5715, 0.25, 0.3938], ["I", "2e", 0.5848, 0.25, 0.9093], ["I", "4f", 0.0016, 0.0069, 0.7305]]}}, "notes_on_the_results": {"notes": ["Through its 6 I, Tl shares edges with 2 Tl and 1 Cd, and corners with 4 Cd. Through its 4 I, Cd shares an edge with 1 Tl, and corners with 4 Tl. That count leaves out Rb.", "No moments survive from a start with parallel spins.", "The band gap is indirect, from Γ to a point near k = (0.2, 0, −0.03). At their nearest, the two edges' k-points lie 0.16 Å⁻¹ apart. The least direct gap lies at a point near k = (0.14, 0, 0). Here k is in the reciprocal axes of the conventional cell."], "on_the_method": {"known_error": "On compounds with a large volume per atom in our tests, it missed measured formation enthalpies by 0.06 eV per atom and volumes by 1.7% on average. Its competing phases and elements may have used any of our builds. Put on one zero, their energies agreed within 0.13 meV per atom in nine of ten, but about one magnetic run in fifty ended in another state."}}, "run_times": {"relaxation_and_ground_state": ["The learned potential PET-MAD, first guess at the structure, which DFT may not use (14 atoms): 10 s on 4 vCPUs (Intel Xeon).", "Our DFT code, r²SCAN+rVV10 single point (14 atoms, 3×3×3 k-mesh, spin-polarised): 11 s on 16 vCPUs (Intel Xeon).", "Our DFT code, r²SCAN+rVV10 single point (14 atoms, 12 k-points): 36 s on 4 vCPUs (Intel Xeon).", "Our DFT code, r²SCAN+rVV10 relaxation, 2 runs (14 atoms): 19 s (72 k-points, 2 steps) and 31 s (3×3×3 k-mesh, 7 steps) on 16 vCPUs (Intel Xeon).", "Our DFT code, r²SCAN+rVV10 single point with band energies, 3 runs (14 atoms, 3×3×3 k-mesh): from 13 s (bands at 21 k-points) to 27 s (bands at 76 k-points) on 16 vCPUs (Intel Xeon), summing to 57 s.", "Our DFT code, r²SCAN+rVV10+SOC single point with band energies, 2 runs (14 atoms, 12 k-points): 22 s (with a search for the band edges over many further k-points) and 45 s (bands at 15 k-points) on 16 vCPUs (Intel Xeon).", "Together these used 52 vCPU-minutes."]}}